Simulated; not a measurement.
{"formula": "LaNbRuGe2", "space_group": "I-4m2", "property": "orbital make-up of the electronic states", "method": {"name": "r²SCAN, with Löwdin's projections of the states", "program": "our DFT code", "known_error": "In our tests on 61 crystals, our DFT code and VASP agreed within 0.05 eV on a centre and 1 point on a share nine times in ten, but another choice of orbitals often changes a share by 10 to 60% of itself, and typically moves a centre by 0.1 eV, or by 0.3 for an early metal's d and 0.7 for a metal's p."}, "notes": ["Our DFT code projects the states on free atoms' orbitals, made orthogonal by Löwdin's method, and our own script averages over energy, so counts and shares are approximate.", "A shell's centre is the mean energy of the middle 80% of its filled states, over all its element's atoms, and its marks are the means around their 10% and 90% points. Its count includes its share of the bonds, so a formally empty shell has one too.", "Energies are from the Fermi level, and states are counted down to −12 eV, or −17 for La 5d, Nb 4d, Ge 4s and Ge 4p. A shell may have gaps between its marks, so its centre is a mean and needn't be a level. Weight in a distant band can pull a mark far out, and the centre too.", "Densities of states are of both spins, and are converged to about 5%, except beside narrow peaks and in dips. Those at the Fermi level are averaged over about 0.1 eV, so beside a steep edge they take in its tail.", "The rest of the states lies in shells that aren't named, such as most elements' outer s, or in no orbital, as between the atoms. Most metals' empty p shells aren't projected on, so their neighbours' counts and shares take in part of that weight.", "The d shell of La is wide enough to take in part of the neighbours' states, so its weight in the filled states and at the Fermi level can be too high.", "The f shell of La is empty in the free atom, so its count is mixed in from other states, and its weight in the filled states and at the Fermi level depends much on the projection."], "values": {"filled_shells": {"La 5d": {"electrons_per_atom": 2.1, "centre_eV": -2.87, "lower_mark_eV": -8.0, "upper_mark_eV": -0.6}, "La 4f": {"electrons_per_atom": 0.2, "centre_eV": -1.94, "lower_mark_eV": -5.2, "upper_mark_eV": -0.2}, "Nb 4d": {"electrons_per_atom": 4.2, "centre_eV": -2.57, "lower_mark_eV": -5.8, "upper_mark_eV": -0.7}, "Ru 4d": {"electrons_per_atom": 7.3, "centre_eV": -2.48, "lower_mark_eV": -4.3, "upper_mark_eV": -0.9}, "Ge 4s": {"electrons_per_atom": 1.3, "centre_eV": -9.31, "lower_mark_eV": -10.3, "upper_mark_eV": -6.1}, "Ge 4p": {"electrons_per_atom": 2.8, "centre_eV": -3.29, "lower_mark_eV": -5.3, "upper_mark_eV": -1.4}}, "states_at_the_fermi_level_per_eV_per_atom": 0.66, "mean_states_per_eV_per_atom_in_ranges_from_the_fermi_level": {"−1.5 to 0 eV": 0.5, "−0.3 to 0 eV": 0.41, "0 to 0.3 eV": 0.85, "0 to 1.5 eV": 0.9}, "shares_at_the_fermi_level_percent": {"Nb 4d": 39, "Ru 4d": 29, "La 5d": 12, "Ge 4p": 11, "La 4f": 4, "Ge 4s": 1, "the rest": 5}, "states_at_the_fermi_level_per_eV_per_atom_of_its_element": {"La 5d": 0.38, "La 4f": 0.13, "Nb 4d": 1.29, "Ru 4d": 0.95, "Ge 4s": 0.017, "Ge 4p": 0.18}}, "structure": {"cell": {"a": 4.14, "c": 11.536}, "sites": [["La", "2a", 0, 0, 0], ["Nb", "2c", 0, 0.5, 0.25], ["Ru", "2d", 0, 0.5, 0.75], ["Ge", "4e", 0, 0, 0.3842]], "relaxed_in": "r²SCAN", "starting_structure": "a calculated one from the Alexandria database"}, "ground_state": {"method": "r²SCAN", "program": "our DFT code", "energy_above_hull_meV_per_atom": 103, "magnetic_order": "none"}, "notes_on_the_results": {"notes": ["Within 1.5 eV of the Fermi level the density of states, per eV and atom and averaged over about 0.1 eV, is highest (1.22) at +0.70 eV. It stays above half of that from −0.03 to +1.48 eV. Within 1.5 eV of the Fermi level it is lowest (0.26) at −0.40 eV."]}, "run_times": {"this_property": ["Our DFT code, r²SCAN single point with density of states (5 atoms, 9×9×9 k-mesh, 17×17×17 k-mesh for the density of states): 1.8 min on 4 vCPUs (Intel Xeon)."]}}